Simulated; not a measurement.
{"formula": "CsLiSiP2", "space_group": "C2/m", "property": "band gap", "method": {"name": "HSE06, without phonons or spin–orbit coupling, but for the values that name the coupling", "program": "dft", "known_error": "In our tests on 150 semiconductors to which it gave 1 to 4 eV, HSE06 missed the measured gap by 0.3 eV on average, and was up to about 1 eV too narrow in ionic ones."}, "notes": ["HSE06's band edges were sought on its k-mesh, at points where the ground state's bands lie at or near their edges, and where its own levels pointed to a narrower gap. So a place that symmetry doesn't fix is usually taken from those bands, and is only rough.", "Coordinates of k are in the reciprocal axes of the conventional cell."], "values": {"band_gap_eV": 1.15, "gap_type": "indirect", "valence_top_at": "zone-boundary point k = (1, 0, −0.5)", "conduction_bottom_at": "Γ", "least_direct_gap_eV": 1.2, "least_direct_gap_at": "near k = (0.97, 0, −0.18)", "band_gap_with_spin_orbit_eV": 1.15}, "structure": {"cell": {"a": 13.131, "b": 3.779, "c": 9.89, "beta": 99.18}, "sites": [["Cs", "4i", 0.148, 0, 0.15], ["Li", "4i", 0.1922, 0, 0.5647], ["Si", "4i", 0.4457, 0, 0.3552], ["P", "4i", 0.1096, 0, 0.7756], ["P", "4i", 0.3856, 0, 0.5581]], "relaxed_in": "r²SCAN+rVV10", "starting_structure": "a calculated one from the Alexandria database"}, "ground_state": {"method": "r²SCAN+rVV10", "program": "dft", "energy_above_hull_meV_per_atom": 52, "band_gap_eV": 0.7, "magnetic_order": "none"}, "notes_on_the_results": {"notes": ["Spin–orbit coupling doesn't change the gap in r²SCAN on this structure, and so is taken not to change HSE06's."]}, "run_times": {"this_property": ["HSE06 single point with band energies (10 atoms, 81 k-points, bands at 7 k-points): 23 s on 16 vCPUs (AMD EPYC).", "r²SCAN single point, 2 runs (10 atoms): 6 s (48 k-points) and 10 s (180 k-points) on 4 vCPUs (Intel Xeon).", "r²SCAN single point with band energies (10 atoms, 96 k-points, bands at 158 k-points): 8 s on 16 vCPUs (Intel Xeon).", "r²SCAN single point with band energies, 3 runs (10 atoms, 96 k-points): from 7 s (bands at 10 k-points) to 11 s (bands at 38 k-points) on 4 vCPUs (Intel Xeon), summing to 26 s.", "r²SCAN+SOC single point with band energies (10 atoms, 81 k-points, with a search for the band edges over many further k-points): 7 s on 16 vCPUs (Intel Xeon).", "Together these used 13 vCPU-minutes.", "Of these, the runs added for a study of the band edges with spin–orbit coupling (methods run: r²SCAN, r²SCAN+SOC) used 6.8 vCPU-minutes.", "A calculation may also rest on runs that weren't added for it."]}}